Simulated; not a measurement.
{"formula": "SrLaCuSe2S", "space_group": "Cmcm", "property": "Bader charges", "method": {"name": "r²SCAN+rVV10, with Bader's analysis of the density", "program": "our DFT code", "known_error": "In our tests on over 100 crystals, our DFT code's and VASP's mean charges of an element differed by 0.01 e in the median, and by about 0.3 e at most, in perchlorates, where our DFT code's match a calculation with all the electrons."}, "notes": ["A Bader charge is not an oxidation state: in a salt it's usually smaller, and in an alloy it also counts how the atoms share the space.", "Our own script averages the atoms' charges, and gives any maximum of the density on a bond between two like atoms of a non-metal or metalloid to those atoms.", "The remaining notes are on the crystal's structure and ground state.", "r²SCAN+rVV10 puts Cu's and Ag's filled d levels too high, so such a compound's gap is typically 0.6 to 1.1 eV too narrow, and can close."], "values": {"mean_charges_e": {"Sr": 1.54, "La": 1.82, "Cu": 0.32, "Se": -1.2, "S": -1.27}, "mean_basin_volumes_Å3": {"Sr": 19.4, "La": 20.7, "Cu": 14.8, "Se": 33.2, "S": 27.5}}, "structure": {"cell": {"a": 4.136, "b": 13.277, "c": 10.838}, "sites": [["Sr", "4c", 0, 0.2622, 0.25], ["La", "4a", 0, 0, 0], ["Cu", "4c", 0, 0.5279, 0.25], ["Se", "8f", 0, 0.3523, 0.5773], ["S", "4c", 0, 0.9292, 0.25]], "relaxed_in": "r²SCAN+rVV10", "starting_structure": "a calculated one from the Open Quantum Materials Database"}, "ground_state": {"method": "r²SCAN+rVV10", "program": "our DFT code", "energy_above_hull_meV_per_atom": 30, "magnetic_order": "none"}, "run_times": {"this_property": ["Our DFT code, r²SCAN+rVV10 single point with Bader charges (12 atoms, 144 k-points): 38 s on 4 vCPUs (AMD EPYC)."]}}